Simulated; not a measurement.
{"formula": "Ge", "space_group": "Fd-3m", "property": "sound speeds, the Debye temperature, and rough estimates of the thermal conductivity", "method": {"name": "Christoffel's equation for sound, starting from the crystal as relaxed in revPBE", "program": "dft", "run_in": "revPBE", "by_quantity": ["Debye temperature, longitudinal speed of sound, transverse speed of sound: revPBE, from the elastic constants"], "in_general": "The elastic constants, from strained cells in the ground state's own method, give the speeds and the Debye temperature. Cahill's model gives the conductivity of a glass, and Slack's formula a rough one for the crystal, with no scattering calculated and the anharmonicity guessed from Poisson's ratio. In our test on 51 measured crystals, with r²SCAN's elastic constants, Slack's was typically off by a factor of 2.6, either way. The ground state's own program gives the stresses. Our own scripts fit the elastic constants to them, and apply the published formulas."}, "structure": {"origin_choice": 2, "cell": {"a": 5.801}, "sites": [["Ge", "8a", 0.125, 0.125, 0.125]], "relaxed_in": "revPBE", "starting_structure": "a measured one from the Crystallography Open Database"}, "values": {"longitudinal_sound_speed_of_a_polycrystal_in_km/s": 4.82, "shear_sound_speed_of_a_polycrystal_in_km/s": 3.0, "Debye_mean_of_the_sound_speeds_in_km/s": 3.28, "highest_sound_speed_in_any_direction_in_km/s": 5.08, "lowest_sound_speed_in_any_direction_in_km/s": 2.59, "acoustic_impedance_of_a_polycrystal_in_MRayl": 23.8, "Debye_temperature_from_the_elastic_constants_in_K": 337, "least_lattice_thermal_conductivity_at_300_K_by_Cahill's_model_in_W/(m_K)": 0.67, "lattice_thermal_conductivity_at_300_K_by_Slack's_formula_in_W/(m_K)": null}, "notes_on_the_results": {"notes": ["Sound, from the elastic constants by the DFT code's revPBE: in a polycrystal 4.82 km/s lengthwise and 3.00 in shear, from a bulk modulus of 55.5 GPa, a shear modulus of 44.4 GPa and a density of 4.94 g/cm³. Its acoustic impedance is 23.8 MRayl.", "The three waves' speeds in km/s are 4.49, 3.31 and 3.31 along a. Over all directions they range from 2.59 to 5.08.", "Debye temperature: 337 K, from a mean speed of 3.28 km/s, which is over the single crystal's directions and weights the slowest waves most.", "Cahill's model gives 0.67 W/(m K) at 300 K for the conductivity that its lattice would have as a glass, which is roughly the least that it could have.", "In revPBE it is a metal, whose electrons carry and scatter heat, so Slack's estimate is left out."]}, "run_times": {"this_calculation": ["revPBE relaxation in a fixed cell for the elastic constants, 2 runs (2 atoms, 20×20×20 k-mesh, 3 steps): 8 to 27 s each on 16 vCPUs (Intel Xeon)."]}}